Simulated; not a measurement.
{"formula": "Cs3(B12H12)Cl", "space_group": "R-3m", "property": "Seebeck coefficient against doping and temperature", "of": {"carriers": "electrons"}, "method": {"name": "Boltzmann equation at a constant relaxation time, on HSE06's bands with spin–orbit coupling, as our own script fitted them to its levels and r²SCAN's", "program": "The DFT code and BoltzTraP2 26.3.1", "known_error": "In our only tests with gaps over 1 eV in r²SCAN, on three oxides and TiCoSb, whose gaps reach 2.2 eV, it fell short of all 14 measured coefficients, typically by a third."}, "notes": ["BoltzTraP2 interpolated the bands from 104 k-points that symmetry leaves distinct, and misses further points near the edges by about 1 meV.", "Each mass is that of one parabolic band with as many electrons and the same conductivity or Seebeck coefficient.", "The values without an axis are for grains of all orientations side by side.", "While one sign of carrier conducts, the coefficient depends on how the relaxation time changes with energy, and not on its length. The second set of values has scattering in proportion to the density of states, which in doped crystals missed measurements by more, nearly always falling short, and sometimes had the wrong sign.", "Doping only moves the Fermi level in the static crystal's bands, which is crude at 10²¹ per cm³. Phonon drag and polarons are left out, and whether the crystal can be so doped or so heated isn't calculated.", "The remaining notes are on the crystal's structure and ground state.", "The gap in r²SCAN is typically 20 to 30% too narrow, by our tests."], "caution": "Some of these results are doubtful; see the notes after them.", "structure": {"cell": {"a": 10.387, "c": 11.784}, "sites": [["Cs", "9d", 0.5, 0, 0.5], ["B", "18h", 0.0569, 0.9431, 0.3862], ["B", "18h", 0.0922, 0.9078, 0.5271], ["H", "18h", 0.0976, 0.9024, 0.306], ["H", "18h", 0.1575, 0.8425, 0.5473], ["Cl", "3a", 0, 0, 0]], "relaxed_in": "r²SCAN", "starting_structure": "a calculated one from the Materials Project"}, "values": {"net_doping_per_cm3": [1e+18, 1e+19, 1e+20, 1e+21], "seebeck_coefficient_microvolt_per_K": {"300 K": [-384, -195, -62, null], "600 K": [-481, -287, -128, null], "900 K": [-552, -357, -185, -82]}, "seebeck_coefficient_with_scattering_by_density_of_states_microvolt_per_K": {"300 K": [-335, -153, -28, null], "600 K": [-421, -228, -61, null], "900 K": [-472, -276, -98, -17]}, "seebeck_coefficient_by_axis_microvolt_per_K": {"a": {"300 K": [-384, -195, -62, null], "600 K": [-480, -286, -126, null], "900 K": [-550, -354, -183, -78]}, "c": {"300 K": [-384, -195, -64, null], "600 K": [-483, -289, -132, null], "900 K": [-556, -361, -191, -90]}}, "conductivity_over_relaxation_time_1e18_per_ohm_m_s": {"300 K": [0.065, 0.65, 6.1, null], "600 K": [0.062, 0.62, 5.9, null], "900 K": [0.059, 0.59, 5.6, 45]}, "conductivity_over_relaxation_time_by_axis_1e18_per_ohm_m_s": {"a": {"300 K": [0.068, 0.68, 6.3, null], "600 K": [0.066, 0.65, 6.1, null], "900 K": [0.062, 0.61, 5.8, 45]}, "c": {"300 K": [0.058, 0.58, 5.5, null], "600 K": [0.056, 0.56, 5.4, null], "900 K": [0.054, 0.54, 5.2, 45]}}, "fermi_level_above_the_conduction_band_bottom_eV": {"300 K": [-0.05, 0.02, 0.17, null], "600 K": [-0.16, -0.03, 0.15, null], "900 K": [-0.29, -0.11, 0.12, 0.49]}, "conductivity_mass_in_electron_masses": {"300 K": [0.43, 0.44, 0.47, null], "600 K": [0.45, 0.45, 0.48, null], "900 K": [0.48, 0.48, 0.5, 0.63]}, "seebeck_mass_in_electron_masses": {"300 K": [0.43, 0.43, 0.46, null], "600 K": [0.45, 0.46, 0.53, null], "900 K": [0.52, 0.53, 0.61, 0.95]}, "highest_power_factor_over_relaxation_time_1e10_W_per_m_K2_s": {"300 K": 4.3, "600 K": 16, "900 K": 31}, "doping_at_that_power_factor_per_cm3": {"300 K": 9e+20, "600 K": 1e+21, "900 K": 8e+20}, "seebeck_coefficient_at_that_power_factor_microvolt_per_K": {"300 K": -32, "600 K": -59, "900 K": -91}, "with_a_coefficient_of_at_least_100_microvolt_per_K": {"highest_power_factor_over_relaxation_time_1e10_W_per_m_K2_s": {"300 K": 2.7, "600 K": 12, "900 K": 30}, "doping_at_that_power_factor_per_cm3": {"300 K": 3e+19, "600 K": 2e+20, "900 K": 6e+20}, "seebeck_coefficient_at_that_power_factor_microvolt_per_K": {"300 K": -130, "600 K": -100, "900 K": -100}}, "gap_of_these_bands_eV": 6.35}, "ground_state": {"method": "r²SCAN", "program": "dft", "energy_above_hull_meV_per_atom": 0, "magnetic_order": "none"}, "notes_on_the_results": {"notes": ["The bands are r²SCAN's, corrected by a fit to HSE06's own levels at 36 k-points. Near the edges the fit misses a point that is left out of it by about 4 meV, on average.", "The bands have a gap of 6.35 eV, against a gap of 5.60 eV in r²SCAN with spin–orbit coupling.", "Within 0.3 eV of their bottom, the conduction bands have minima at Γ (one valley) and at the zone-boundary point k = (0, 1, 0.5) (one valley, 0.24 eV higher). Here k is in the reciprocal axes of the conventional cell. Valleys with a barrier of under 15 meV between them count as one.", "A null Seebeck coefficient at one doping is where the Fermi level would lie over 0.5 eV beyond the gap, which wasn't calculated.", "The highest power factor is sought among the dopings of 10¹⁷ to 10²¹ per cm³ that give the coefficient the carriers' own sign, and leave the Fermi level within 0.5 eV of the gap. At 300 and 600 K it is still rising at one of those limits. At 300, 600 and 900 K its coefficient is under 100 μV/K in size, so the carriers' own conduction of heat would leave a poor thermoelectric."]}, "run_times": {"this_property": ["r²SCAN+SOC single point with band energies, 4 runs (28 atoms, 32 k-points): from 10 s (bands at 6 k-points) to 38 s (bands at 103 k-points) on 16 vCPUs, summing to 87 s.", "Gaussian-process model of a hybrid's correction to the bands, 3 runs: 1 s each on 4 vCPUs (AMD EPYC), summing to 3 s.", "HSE06+SOC single point with band energies, 2 runs (28 atoms, 3×3×3 k-mesh, light settings): 4.3 min (bands at 18 k-points) and 7.0 min (bands at 12 k-points) on 16 vCPUs (Intel Xeon).", "BoltzTraP2, band interpolation and Boltzmann transport (28 atoms, 16 bands, 104 irreducible k-points): 4 s on 4 vCPUs (AMD EPYC).", "BoltzTraP2, band interpolation and search for valleys (28 atoms, 16 bands, 104 irreducible k-points): 2 s on 4 vCPUs (AMD EPYC).", "Together these used 3.4 vCPU-hours."]}}